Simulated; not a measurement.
{"formula": "CrCm2SbO7", "space_group": "Imma", "property": "orbital make-up of the electronic states", "method": {"name": "r²SCAN+U (U = 1 eV on Cr), with Löwdin's projections of the states", "program": "our DFT code", "known_error": "In our tests on eleven compounds of Cr to Ni, VASP's U, which acts on other orbitals than our DFT code's, gave the d states 1 to 9 points more of the valence edge, in one made the lowest empty state another band's, and moved the d states' centre up by up to 0.4 eV and the anion's p down by up to 0.6 in the five where those were compared, while another choice of orbitals often changes a share by 10 to 60% of itself."}, "notes": ["Our DFT code projects the states on free atoms' orbitals, made orthogonal by Löwdin's method, and our own script averages over energy, so counts and shares are approximate.", "A shell's centre is the mean energy of the middle 80% of its filled states, over all its element's atoms, and its marks are the means around their 10% and 90% points. Its count includes its share of the bonds, so a formally empty shell has one too.", "What a shell has below the lowest energy that is counted, as in the 2s bands of N, O and F, is left out, so its count can be short.", "Energies are from the valence-band top, and states are counted down to −12 eV, or −17 for Sb 5s. A shell may have gaps between its marks, so its centre is a mean and needn't be a level. Weight in a distant band can pull a mark far out, and the centre too.", "The U lowers the filled states of the shell that it acts on and raises the empty ones, so these figures depend on its size.", "In reality the 5f states of Cm are much changed by spin–orbit coupling and by correlation, which are left out, so their figures are only a rough guide.", "The shares of the highest filled and the lowest empty state are means over any states that are degenerate with them. Those within 0.3 eV can differ, since a flatter band nearby can outweigh that state.", "The rest of the states lies in shells that aren't named, such as most elements' outer s, or in no orbital, as between the atoms. Most metals' empty p shells aren't projected on, so their neighbours' counts and shares take in part of that weight.", "The d shell of Cm is wide enough to take in part of the neighbours' states, so its weight in the filled states can be too high.", "These states are calculated without spin–orbit coupling, which would split Sb 5p.", "The remaining notes are on the crystal's structure and ground state.", "Nearly all the compounds of Cm from which the hull is built are copies of like elements' compounds, so a missing competing phase is likelier than usual.", "In our tests on oxides, the gap in r²SCAN with a U missed measured ones by 0.5 eV on average, and was about as often too wide as too narrow.", "r²SCAN+U can choose the wrong magnetic order, or give one to a crystal that really has none."], "caution": "The crystal's structure or ground state is in some doubt; see the notes after the results.", "structure": {"cell": {"a": 7.341, "b": 7.38, "c": 10.346}, "sites": [["Cr", "4c", 0.25, 0.25, 0.25], ["Cm", "4a", 0, 0, 0], ["Cm", "4d", 0.25, 0.25, 0.75], ["Sb", "4b", 0, 0, 0.5], ["O", "4e", 0, 0.25, 0.166], ["O", "4e", 0, 0.25, 0.5765], ["O", "4e", 0, 0.25, 0.8728], ["O", "16j", 0.1993, 0.0427, 0.3746]], "relaxed_in": "r²SCAN+U (U = 1 eV on Cr)", "starting_structure": "a guess, made by putting other elements into another crystal's structure, with its cell estimated from like compounds, by learned potentials and a fit to DFT's volumes"}, "values": {"filled_shells": {"Cr 3d": {"electrons_per_atom": 4.0, "centre_eV": -2.53, "lower_mark_eV": -5.2, "upper_mark_eV": -0.8}, "Cm 6d": {"electrons_per_atom": 1.1, "centre_eV": -4.43, "lower_mark_eV": -6.2, "upper_mark_eV": -2.1}, "Cm 5f": {"electrons_per_atom": 7.1, "centre_eV": -1.89, "lower_mark_eV": -3.3, "upper_mark_eV": -1.2}, "Sb 5s": {"electrons_per_atom": 0.7, "centre_eV": -9.61, "lower_mark_eV": -10.4, "upper_mark_eV": -6.0}, "Sb 5p": {"electrons_per_atom": 1.1, "centre_eV": -6.42, "lower_mark_eV": -8.0, "upper_mark_eV": -4.2}, "O 2p": {"electrons_per_atom": 4.9, "centre_eV": -4.01, "lower_mark_eV": -6.5, "upper_mark_eV": -1.9}}, "shares_within_0.3_eV_of_the_valence_band_top_percent": {"O 2p": 48, "Cr 3d": 36, "Cm 5f": 10, "Cm 6d": 2, "the rest": 4}, "shares_within_0.3_eV_of_the_conduction_band_bottom_percent": {"Sb 5s": 22, "O 2p": 22, "Cr 3d": 22, "Cm 6d": 5, "Cm 5f": 1, "the rest": 29}, "shares_of_the_highest_filled_state_percent": {"O 2p": 51, "Cr 3d": 36, "Cm 5f": 8, "Cm 6d": 1, "the rest": 4}, "shares_of_the_lowest_empty_state_percent": {"Cr 3d": 21, "Sb 5s": 19, "O 2p": 18, "Cm 6d": 5, "the rest": 38}, "other_spins_edge_below_the_valence_band_top_eV": 0.59, "other_spins_edge_above_the_conduction_band_bottom_eV": 0.07, "top_and_bottom_have_opposite_spins": false}, "ground_state": {"method": "r²SCAN+U", "program": "our DFT code", "energy_above_hull_meV_per_atom": 2, "magnetic_order": "ferrimagnetic"}, "notes_on_the_results": {"notes": ["The remaining notes are on the crystal's structure and ground state.", "In rougher runs, whose k-points may differ, another magnetic order lies only 2.6 meV per Cr or Cm atom above the one that is given, and has a gap in r²SCAN+U that is about 0.4 eV wider."]}, "run_times": {"this_property": ["Our DFT code, r²SCAN+U single point with density of states (22 atoms, 5×5×5 k-mesh, 11×11×11 k-mesh for the density of states, spin-polarised): 11 min on 16 vCPUs (Intel Xeon)."]}}